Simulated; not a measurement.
{"property": "binding energies and charge levels of a defect pair", "host": "zinc-blende InP", "formula": "InP", "space_group": "F-43m", "defect": "Cd on a site of In next to a vacancy of P", "symbol": "Cd_In–v_P", "method": "The defects' values and the gaps are calculated by DFT, and not measured. The main ones are the hybrid HSE06's, with r²SCAN's beside them where those were obtained. The program is the DFT code, a plane-wave PAW code, at 420 eV, with one mean-value k-point in each supercell. In every functional the cell is held at r²SCAN's lattice, and the host's sites and the distances between them are r²SCAN's. At each charge r²SCAN relaxed many starts in the small cell (sites, bonds made or broken, spins and random moves), and the best of those in the main cell. HSE06 then relaxed the best few at the charges that might be stable, with further starts where a carrier might settle on one atom. In the main cell the lowest states' energies add r²SCAN's change from that k-point to a 2×2×2 mesh. Charged cells have Kumagai and Oba's correction (Phys. Rev. B 89, 195205), by our own code, with the static permittivity. Band edges are the perfect crystal's in the same functional, a hybrid's from a coarse mesh plus r²SCAN's change to a fine one, and they aren't shifted to the measured gap. As a check of the size, r²SCAN's lowest structures were relaxed again in the large cell. There is no spin–orbit coupling, dispersion term or vibrational energy. Each run's spin is collinear and fixed. Open shells with no net spin were tried only on dangling bonds in a covalent crystal, or where some moments had turned over by themselves. Holes on separate anions were mostly tried only with parallel spins, so their net spin is undecided.", "known_error": "Against 60 measured levels of pairs, most of them in Si and none a deep one in an oxide, this method's HSE06 missed by 0.09 eV on average and by at most 0.42, so close levels or spins may be in the wrong order, and 14 of the 60 came out metastable or at or beyond a band's edge. Against 18 measured binding energies HSE06 missed by 0.21 eV on average and by at most 0.74, nearly always binding too strongly. Other functionals' values weren't checked against measurements. Levels in wide-gap oxides and nitrides are probably less sure, since they move with the share of exact exchange. The large cell moved about 95% of r²SCAN's levels and bindings by 0.09 eV or less, though it tends to move a layered host's further. Searching 61 defects again, with three times the random moves, found a lower state in HSE06 for 5 of them, by 0.2 to 0.5 eV, and at 7 of 183 stable charges.", "definitions": "The two parts are nearest neighbours of their kinds of site, and an interstitial lies beside its partner or on an atom beside it. A binding energy is the separate parts' energy less the pair's, so it's positive where they attract. At a fixed charge the parts share it in the cheapest way that their counted states allow, which may leave a hole (h⁺) or an electron (e⁻) to the crystal. At a given Fermi level each has its own stable charge, and electrons come and go at that level. A neutral defect is the lowest of its neutral state and its charged ones with their carriers given to the crystal, at the band's edge or self-trapped. Each charge has the lowest sites, shape and spin that were found for it, so a level may join states on unlike sites. Levels are thermodynamic. Stable charges, structures and unlabelled values are HSE06's. A level at or just beyond an edge is of a localised state, and may lie inside the real gap, above all where HSE06's is too narrow. Another functional's values are for the same charges, from its own valence band, and may lie outside its own gap. They're left out where no such state was obtained in it, or its lowest isn't counted. A state isn't counted if a carrier has over 30% of its weight spread on the far half of the atoms, so shallow, hydrogen-like levels are missing, and such a donor or acceptor shows as charged across the gap. Nor is one in which the host breaks down at an extreme charge, by joining its anions with more holes than the parts bring or by further atoms leaving their sites, though most that have a milder charge's shape do count, as do most pairs with v_O at +2. Such states weren't searched in full. A state's energy is its cell's less the perfect cell's, with its electrons exchanged at the valence band's top and no reservoir for its atoms. Its nearest atoms are in Å from its middle. An atom's moment is the spin in its share of the cell, which can be a neighbour's dangling bond's. A small v is a vacancy.", "notes_with_values_in_HSE06_unless_they_name_another_method": [], "band_gap_eV": {"HSE06": 1.35, "r2SCAN": 1.03}, "binding_energies": {"at_fixed_charge": [{"reaction": "Cd_In(-1) + v_P(+3) → Cd_In–v_P(+2)", "binding_eV": {"HSE06": 1.26, "r2SCAN": 1.22, "r2SCAN_in_the_large_cell": 1.21}}, {"reaction": "Cd_In(-1) + v_P(+1) → Cd_In–v_P(0)", "binding_eV": {"HSE06": 0.79, "r2SCAN": 0.76, "r2SCAN_in_the_large_cell": 0.76}}], "by_fermi_level_in_HSE06": [{"fermi_level": "the valence band's top", "reaction": "Cd_In(-1) + v_P(+3) → Cd_In–v_P(+2)", "binding_eV": {"HSE06": 1.26}}, {"fermi_level": "mid-gap", "reaction": "Cd_In(-1) + v_P(+1) → Cd_In–v_P(0)", "binding_eV": {"HSE06": 0.79}}, {"fermi_level": "the conduction band's bottom", "reaction": "Cd_In(-1) + v_P(-1) → Cd_In–v_P(0) + 2 e⁻", "binding_eV": {"HSE06": 0.25}}], "between_neutral_defects_in_HSE06": {"binding_eV": {"HSE06": 2.0}, "with_their_carriers_in_the_crystal": ["Cd_In(-1)"]}}, "stable_charges_in_HSE06": [2, 0], "charge_transition_levels": [{"transition": "(+2/0)", "above_valence_band_eV": {"HSE06": 0.52, "r2SCAN": 0.19, "r2SCAN_in_the_large_cell": 0.19}, "below_conduction_band_in_HSE06_eV": 0.83}], "levels_of_metastable_charges_between": [{"transition": "(+2/+1)", "above_valence_band_eV": {"HSE06": 0.74, "r2SCAN": 0.38}, "below_conduction_band_in_HSE06_eV": 0.61}, {"transition": "(+1/0)", "above_valence_band_eV": {"HSE06": 0.31, "r2SCAN": 0.0}, "below_conduction_band_in_HSE06_eV": 1.05}], "levels_at_or_just_beyond_an_edge_in_HSE06": [{"transition": "(0/-1)", "above_valence_band_eV": {"HSE06": 1.44, "r2SCAN": 1.1, "r2SCAN_in_the_large_cell": 1.09}, "below_conduction_band_in_HSE06_eV": -0.09}], "parts_alone": {"Cd_In": {"stable_charges_in_HSE06": [-1], "charge_transition_levels": []}, "v_P": {"stable_charges_in_HSE06": [3, 1, -1], "charge_transition_levels": [{"transition": "(+3/+1)", "above_valence_band_eV": {"HSE06": 0.29, "r2SCAN": -0.04, "r2SCAN_in_the_large_cell": -0.04}, "below_conduction_band_in_HSE06_eV": 1.06}, {"transition": "(+1/-1)", "above_valence_band_eV": {"HSE06": 1.08, "r2SCAN": 0.77, "r2SCAN_in_the_large_cell": 0.77}, "below_conduction_band_in_HSE06_eV": 0.27}], "levels_of_metastable_charges_between": [{"transition": "(+3/+2)", "above_valence_band_eV": {"HSE06": 0.46, "r2SCAN": 0.11, "r2SCAN_in_the_large_cell": 0.12}, "below_conduction_band_in_HSE06_eV": 0.89}, {"transition": "(+2/+1)", "above_valence_band_eV": {"HSE06": 0.11, "r2SCAN": -0.2, "r2SCAN_in_the_large_cell": -0.2}, "below_conduction_band_in_HSE06_eV": 1.24}, {"transition": "(+1/0)", "above_valence_band_eV": {"HSE06": 1.22, "r2SCAN": 0.86, "r2SCAN_in_the_large_cell": 0.85}, "below_conduction_band_in_HSE06_eV": 0.13}, {"transition": "(0/-1)", "above_valence_band_eV": {"HSE06": 0.95, "r2SCAN": 0.69, "r2SCAN_in_the_large_cell": 0.68}, "below_conduction_band_in_HSE06_eV": 0.4}]}}, "states": [{"method": "HSE06, with r²SCAN's change to the finer mesh in its energy", "charge": 2, "stable_for_fermi_levels_eV": [0.0, 0.52], "net_spin_μB": 0, "structure": "One Cd lies 0.51 Å from a 4-fold site of In, with 3 P at 2.49 Å. A 4-fold site of P is empty, 3.07 Å from the Cd.", "energy_eV": {"HSE06": -1898.629}, "of_which_Kumagai_Oba_correction_eV": 0.276, "nearest_atoms": ["Cd 0.89 -0.89 0.88", "P 2.09 -2.09 -0.94", "P -0.94 -2.09 2.09", "P 2.09 0.94 2.09", "In -2.69 -0.95 -2.69", "In -2.69 2.69 0.95", "In 0.95 2.69 -2.69"]}, {"method": "HSE06, with r²SCAN's change to the finer mesh in its energy", "charge": 1, "stable_for_fermi_levels_eV": null, "net_spin_μB": 1, "structure": "One Cd lies 0.40 Å from a 4-fold site of In, with 3 P at 2.50 Å. A 4-fold site of P is empty, 2.96 Å from the Cd. Its largest moments, in μB, are 0.31 on In, 0.14 on In and 0.14 on In.", "energy_eV": {"HSE06": -1897.887}, "of_which_Kumagai_Oba_correction_eV": 0.05}, {"method": "HSE06, with r²SCAN's change to the finer mesh in its energy", "charge": 0, "stable_for_fermi_levels_eV": [0.52, 1.35], "net_spin_μB": 0, "structure": "One Cd lies 0.36 Å from a 4-fold site of In, with 3 P at 2.50 to 2.51 Å. A 4-fold site of P is empty, 2.92 Å from the Cd. Of the host's other atoms, these have drawn together: In–In from 4.18 to 3.29 Å.", "energy_eV": {"HSE06": -1897.581}, "of_which_Kumagai_Oba_correction_eV": 0, "nearest_atoms": ["Cd 0.83 0.85 -0.85", "In -2.23 -2.01 -0.32", "In -2.23 0.32 2.01", "P -0.88 2.13 -2.13", "P 2.14 -0.88 -2.12", "P 2.14 2.12 0.88", "In 0.86 -2.55 2.55"], "next_state_found": {"method": "HSE06, with r²SCAN's change to the finer mesh in its energy", "higher_by_eV": {"HSE06": 0.05}, "net_spin_μB": 0, "structure": "One Cd lies 0.38 Å from a 4-fold site of In, with 3 P at 2.51 Å. A 4-fold site of P is empty, 2.93 Å from the Cd."}}, {"method": "HSE06, with r²SCAN's change to the finer mesh in its energy", "charge": -1, "stable_for_fermi_levels_eV": null, "net_spin_μB": 1, "structure": "One Cd lies 0.34 Å from a 4-fold site of In, with 3 P at 2.51 to 2.52 Å. A 4-fold site of P is empty, 2.90 Å from the Cd. Of the host's other atoms, these have drawn together: In–In from 4.18 to 3.19 Å. Its largest moments, in μB, are 0.38 on In.", "energy_eV": {"HSE06": -1896.14}, "of_which_Kumagai_Oba_correction_eV": 0.117}, {"method": "HSE06, with r²SCAN's change to the finer mesh in its energy", "charge": -2, "stable_for_fermi_levels_eV": null, "net_spin_μB": 0, "structure": "One Cd lies 0.38 Å from a 4-fold site of In, with 3 P at 2.56 to 2.70 Å and 1 In at 3.17 Å. A 4-fold site of P is empty, 2.32 Å from the Cd. Of the host's other atoms, these have drawn together: In–In from 4.18 to 3.06 Å.", "energy_eV": {"HSE06": -1894.553}, "of_which_Kumagai_Oba_correction_eV": 0.405}], "search": {"charges_tried": [-4, -3, -2, -1, 0, 1, 2, 3, 4], "r2SCAN_relaxations_in_the_small_cell": 345, "r2SCAN_relaxations_in_the_main_cell": 84, "HSE06_relaxations": 16}, "host_crystal": {"lattice": "relaxed in r²SCAN", "primitive_cell_Å": ["2.9536 -2.9536 0.0000", "-2.9536 0.0000 -2.9536", "2.9536 2.9536 0.0000"], "atoms_Å": ["In 0.0000 0.0000 0.0000", "P 1.4768 -1.4768 -1.4768"], "static_permittivity_in_r2SCAN_xx_yy_zz": [12.7, 12.7, 12.7], "supercells": {"small": {"atoms": 64, "nearest_image_Å": 11.8}, "main": {"atoms": 216, "nearest_image_Å": 17.7, "matrix": [[-3, -6, -3], [-3, 0, 3], [-3, 0, -3]], "k_point": [0.23, -0.23, -0.25]}, "large": {"atoms": 512, "nearest_image_Å": 23.6}}}, "run_times": ["search of many r²SCAN relaxations, four at a time, in the small cell, 14 runs (63 to 64 atoms): 750 to 2,061 s each on 16 vCPUs (AMD EPYC, Intel Xeon).", "r²SCAN relaxation, in the main cell, 86 runs: 4 to 21 s each on one H100.", "HSE06 band edges, in the primitive cell (2 atoms): 10 s on 32 vCPUs (AMD EPYC).", "r²SCAN band edges, in the primitive cell, 2 runs (2 atoms): 5 to 24 s each on 32 vCPUs (AMD EPYC).", "HSE06 relaxation, in the main cell, 17 runs: 12 to 60 s each on one H100.", "r²SCAN single point, in the main cell on 2×2×2 k-points, 25 runs: 8 to 16 s each on one H100.", "r²SCAN single point, in the main cell, 9 runs: 4 to 7 s each on one H100.", "r²SCAN relaxation, in the large cell, 4 runs: 12 to 39 s each on one H100."]}